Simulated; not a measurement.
{"formula": "(NS2)(AsF6)", "space_group": "C2/m", "property": "band gap", "method": {"name": "HSE06, without phonons or spin–orbit coupling, but for the values that name the coupling", "program": "dft", "known_error": ""}, "notes": ["Coordinates of k are in the reciprocal axes of the conventional cell."], "structure": {"cell": {"a": 9.354, "b": 6.259, "c": 5.17, "beta": 90.58}, "sites": [["As", "2a", 0, 0, 0], ["N", "2d", 0, 0.5, 0.5], ["S", "4i", 0.3572, 0, 0.3696], ["F", "4i", 0.1024, 0, 0.7217], ["F", "8j", 0.1104, 0.1967, 0.1328]], "relaxed_in": "r²SCAN+rVV10", "starting_structure": "a calculated one from the Materials Project"}, "values": {"band_gap_eV": 3.32, "gap_type": "indirect, but nearly direct", "valence_top_at": "zone-boundary point k = (1, 0, 0)", "conduction_bottom_at": "zone-boundary point k = (0.5, 0.5, −0.5)", "least_direct_gap_eV": 3.33, "least_direct_gap_at": "zone-boundary point k = (1, 0, 0)", "band_gap_with_spin_orbit_eV": 3.31}, "ground_state": {"method": "r²SCAN+rVV10", "program": "dft", "energy_above_hull_meV_per_atom": 62, "band_gap_eV": 2.62, "magnetic_order": "none"}, "notes_on_the_results": {"notes": ["The gap with spin–orbit coupling is HSE06's, less the 0.01 eV that the coupling takes from the gap in r²SCAN on this structure."]}, "run_times": {"this_property": ["HSE06 single point with band energies (10 atoms, 75 k-points, bands at 6 k-points): 17 s on 16 vCPUs (AMD EPYC).", "r²SCAN single point, 2 runs (10 atoms): 10 s (64 k-points) and 18 s (240 k-points) on 4 vCPUs (Intel Xeon).", "r²SCAN single point with band energies, 2 runs (10 atoms, 64 k-points): 12 s (bands at 27 k-points) and 24 s (bands at 121 k-points) on 4 vCPUs (Intel Xeon).", "r²SCAN+SOC single point with band energies (10 atoms, 64 k-points, with a search for the band edges over many further k-points): 9 s on 16 vCPUs (AMD EPYC).", "Together these used 11 vCPU-minutes.", "Of these, the runs added for a study of the band edges with spin–orbit coupling (methods run: r²SCAN, r²SCAN+SOC) used 6.7 vCPU-minutes.", "A calculation may also rest on runs that weren't added for it."]}}